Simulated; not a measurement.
{"formula": "Rb4La3SbS8", "space_group": "R-3m", "property": "effective masses", "method": {"name": "r²SCAN+rVV10 without spin–orbit coupling or phonons, as the bare bands' conductivity masses, averaged over each edge's carriers at 300 K", "program": "The DFT code and BoltzTraP2 26.3.1", "known_error": "In our tests against HSE06 with spin–orbit coupling, r²SCAN's mean masses were 8% off for the electrons of 12 semiconductors and 13% off for the holes of nine, which were mostly too light."}, "notes": ["A carrier's mass is the harmonic mean over directions.", "The distance to the next band is the least at one k-point, among the states within 0.1 eV of the edge.", "The calculated cell is nearly 4 copies of a smaller one. That folds the bands, so the next band can be the same one, brought from another wavevector.", "The remaining notes are on the crystal's structure and ground state.", "The gap in r²SCAN+rVV10 is typically 20 to 30% too narrow, by our tests."], "structure": {"cell": {"a": 8.481, "c": 22.777}, "sites": [["Rb", "3a", 0, 0, 0], ["Rb", "9e", 0.5, 0, 0], ["La", "9d", 0.5, 0, 0.5], ["Sb", "3b", 0, 0, 0.5], ["S", "6c", 0, 0, 0.2342], ["S", "18h", 0.162, 0.838, 0.5662]], "relaxed_in": "r²SCAN+rVV10", "starting_structure": "a calculated one from the Alexandria database"}, "values": {"electron_mass_mₑ": 0.8, "electron_masses_by_direction_mₑ": {"in the ab plane": 0.83, "along c": 0.76}, "electron_density_of_states_mass_mₑ": 1.4, "effective_density_of_conduction_states_at_300_K_per_cm3": 4.2e+19, "distance_to_the_next_conduction_band_eV": 0.0, "hole_mass_mₑ": 1.4, "hole_masses_by_direction_mₑ": {"in the ab plane": 0.96, "along c": 17}, "hole_density_of_states_mass_mₑ": 5.6, "effective_density_of_valence_states_at_300_K_per_cm3": 3.4e+20, "distance_to_the_next_valence_band_eV": 0.67}, "ground_state": {"method": "r²SCAN+rVV10", "program": "dft", "energy_above_hull_meV_per_atom": 25, "magnetic_order": "none"}, "notes_on_the_results": {"notes": ["Two bands meet at the conduction bottom, to within 5 meV."]}, "run_times": {"this_property": ["r²SCAN+rVV10 single point with band energies, 6 runs (16 atoms, 25 k-points): from 5 s (bands at 19 k-points) to 41 s (bands at 262 k-points) on 16 vCPUs, summing to 2.5 min.", "r²SCAN+rVV10 single point with band energies (16 atoms, 25 k-points, bands at 1 k-point): 14 s on 4 vCPUs (Intel Xeon).", "BoltzTraP2, band interpolation and Boltzmann transport (16 atoms, 5 bands, 496 irreducible k-points): 9 s on 4 vCPUs (AMD EPYC).", "Together these used 41 vCPU-minutes."]}}